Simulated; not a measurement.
{"formula": "Fe2CoAl2B2", "space_group": "Cmmm", "property": "Bader charges", "method": {"name": "r²SCAN, with Bader's analysis of the density", "program": "our DFT code", "known_error": "In our tests on over 100 crystals, our DFT code's and VASP's mean charges of an element differed by 0.01 e in the median, and by about 0.3 e at most, in perchlorates, where our DFT code's match a calculation with all the electrons."}, "notes": ["A Bader charge is not an oxidation state: in a salt it's usually smaller, and in an alloy it also counts how the atoms share the space.", "Our own script averages the atoms' charges, and gives any maximum of the density on a bond between two like atoms of a non-metal or metalloid to those atoms.", "Electrons between the atoms, as in an electride, count as an atom's unless the density has a maximum there.", "The remaining notes are on the crystal's structure and ground state.", "r²SCAN puts the magnetic metals Cr, Fe and Co too low in energy beside many of their compounds, so one that has been made can seem unstable, most of all where that element is among its competing phases.", "r²SCAN can give a metal moments that are too large, or that the real one lacks, and can choose the wrong order."], "caution": "The crystal's structure or ground state is in some doubt; see the notes after the results.", "values": {"mean_charges_e": {"Fe": 0.06, "Co": -2.39, "Al": 1.93, "B": -0.79}, "mean_basin_volumes_Å3": {"Fe": 10.8, "Co": 19.6, "Al": 5.6, "B": 8.2}}, "structure": {"cell": {"a": 2.911, "b": 16.719, "c": 2.829}, "sites": [["Fe", "4i", 0, 0.183, 0], ["Co", "2a", 0, 0, 0], ["Al", "4j", 0, 0.4173, 0.5], ["B", "4j", 0, 0.2795, 0.5]], "relaxed_in": "r²SCAN", "starting_structure": "a calculated one, made by putting other elements into a structure from the Materials Project or the Crystallography Open Database and relaxing it with the learned potential PET-OMat"}, "ground_state": {"method": "r²SCAN", "program": "our DFT code", "energy_above_hull_meV_per_atom": 6, "magnetic_order": "antiferromagnetic", "kind_of_order_is_decided_in_this_method": false}, "notes_on_the_results": {"notes": ["The remaining notes are on the crystal's structure and ground state.", "The magnetic order is undecided, since the lowest states are too close to rank with confidence."]}, "run_times": {"this_property": ["Our DFT code, r²SCAN single point with Bader charges (14 atoms, 800 k-points, spin-polarised): 41 s on 16 vCPUs (AMD EPYC)."]}}